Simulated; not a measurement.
{"series": "Monolayers with Sn on the site of an atom", "what_changes": "the host", "about": "These values are gathered from the members' own records, and the series may have further members that aren't given here. A pair of members is compared in the methods that have both. The methods disagree on it if two put it in opposite orders, each by more than any stated margin, and it's otherwise too close to tell if one is within that margin. Signs are counted likewise. A percentage is null where the mean size is within the margin. Agreement between methods doesn't show that they're right.", "quantities": [{"quantity": "the neutral defect's formation energy, with every element from its own phase, in eV", "methods_and_checks": ["Plane-wave DFT, of single defects or pairs in free-standing monolayers, in cells of 72 to 252 sites at Γ, with no spin–orbit coupling. Each charge's lowest shape and spin was searched for, and charged cells are corrected to a lone defect. HSE06, r²SCAN+rVV10 and rev-vdW-DF2 are relaxed on their own lattices. The screened hybrid, whose exact exchange follows the sheet's screening, is a single point on HSE06's structure. X_Y is X on a site of Y, v a vacancy, ad an adatom and i an interstitial. The levels missed their lab check, by about 15% of the gap against 12 that were measured on substrates, and ordered those no better than chance. HSE06's type of doping was right in 24 of 26 cases. No formation energy was checked against a measurement."], "members": [{"member": "Sn_P in phosphorene", "note": "The defect overlaps its images, so this value depends on the cell's size. In r²SCAN+rVV10 it moves by +0.13 eV from Γ to the zone's boundary.", "HSE06": 1.17, "r²SCAN+rVV10": 1.0, "rev-vdW-DF2": 0.82}, {"member": "Sn_As in arsenene", "note": "The defect bends or strains the whole cell, so its energies depend on the cell's size, and a substrate would change them.", "HSE06": 1.11, "r²SCAN+rVV10": 1.07, "rev-vdW-DF2": 0.99}], "agreement": {"margin": 0.1, "all methods": {"on_each_member's_sign": {"agree": 2, "disagree": 0}, "on_each_pair's_order": {"agree": 0, "disagree": 0, "too_close_to_tell": 1}}, "r²SCAN+rVV10 against HSE06": {"on_each_member's_sign": {"agree": 2, "disagree": 0}, "on_each_pair's_order": {"agree": 0, "disagree": 0, "too_close_to_tell": 1}, "mean_difference": -0.105, "mean_absolute_difference_as_percent_of_the_mean_size": 9.2, "mean_absolute_difference_in_changes_between_members_as_percent_of_their_mean_size": null}, "rev-vdW-DF2 against HSE06": {"on_each_member's_sign": {"agree": 2, "disagree": 0}, "on_each_pair's_order": {"agree": 0, "disagree": 0, "too_close_to_tell": 1}, "mean_difference": -0.235, "mean_absolute_difference_as_percent_of_the_mean_size": 20.6, "mean_absolute_difference_in_changes_between_members_as_percent_of_their_mean_size": null}}}, {"quantity": "the (+1/0) level, in eV above the middle of each method's own gap", "methods_and_checks": ["Plane-wave DFT, of single defects or pairs in free-standing monolayers, in cells of 72 to 252 sites at Γ, with no spin–orbit coupling. Each charge's lowest shape and spin was searched for, and charged cells are corrected to a lone defect. HSE06, r²SCAN+rVV10 and rev-vdW-DF2 are relaxed on their own lattices. The screened hybrid, whose exact exchange follows the sheet's screening, is a single point on HSE06's structure. X_Y is X on a site of Y, v a vacancy, ad an adatom and i an interstitial. The levels missed their lab check, by about 15% of the gap against 12 that were measured on substrates, and ordered those no better than chance. HSE06's type of doping was right in 24 of 26 cases. No formation energy was checked against a measurement."], "members": [{"member": "Sn_P in phosphorene", "note": "HSE06's gap is 1.60 eV. At the charge +1, r²SCAN+rVV10 has another shape or spin than HSE06, and rev-vdW-DF2 starts from that. At the charge +1 the carrier is lower when spread over the cell in r²SCAN+rVV10, where a higher state that holds it is counted. At the charge +1 the same atoms were 0.2 eV lower as another defect, in r²SCAN+rVV10's rough search, though against the neutral state the counted one then gained most of that in the main cell.", "HSE06": -1.01, "screened hybrid": -1.02, "r²SCAN+rVV10": -1.4, "rev-vdW-DF2": -1.15}, {"member": "Sn_As in arsenene", "note": "HSE06's gap is 2.27 eV.", "HSE06": -0.95, "screened hybrid": -1.05, "r²SCAN+rVV10": -1.05, "rev-vdW-DF2": -0.92}], "agreement": {"margin": 0.1, "all methods": {"on_each_member's_sign": {"agree": 2, "disagree": 0}, "on_each_pair's_order": {"agree": 0, "disagree": 0, "too_close_to_tell": 1}}, "screened hybrid against HSE06": {"on_each_member's_sign": {"agree": 2, "disagree": 0}, "on_each_pair's_order": {"agree": 0, "disagree": 0, "too_close_to_tell": 1}, "mean_difference": -0.055, "mean_absolute_difference_as_percent_of_the_mean_size": 5.6, "mean_absolute_difference_in_changes_between_members_as_percent_of_their_mean_size": null}, "r²SCAN+rVV10 against HSE06": {"on_each_member's_sign": {"agree": 2, "disagree": 0}, "on_each_pair's_order": {"agree": 0, "disagree": 0, "too_close_to_tell": 1}, "mean_difference": -0.245, "mean_absolute_difference_as_percent_of_the_mean_size": 25.0, "mean_absolute_difference_in_changes_between_members_as_percent_of_their_mean_size": null}, "rev-vdW-DF2 against HSE06": {"on_each_member's_sign": {"agree": 2, "disagree": 0}, "on_each_pair's_order": {"agree": 0, "disagree": 0, "too_close_to_tell": 1}, "mean_difference": -0.055, "mean_absolute_difference_as_percent_of_the_mean_size": 8.7, "mean_absolute_difference_in_changes_between_members_as_percent_of_their_mean_size": null}}}, {"quantity": "the (0/-1) level, in eV above the middle of each method's own gap", "methods_and_checks": ["Plane-wave DFT, of single defects or pairs in free-standing monolayers, in cells of 72 to 252 sites at Γ, with no spin–orbit coupling. Each charge's lowest shape and spin was searched for, and charged cells are corrected to a lone defect. HSE06, r²SCAN+rVV10 and rev-vdW-DF2 are relaxed on their own lattices. The screened hybrid, whose exact exchange follows the sheet's screening, is a single point on HSE06's structure. X_Y is X on a site of Y, v a vacancy, ad an adatom and i an interstitial. The levels missed their lab check, by about 15% of the gap against 12 that were measured on substrates, and ordered those no better than chance. HSE06's type of doping was right in 24 of 26 cases. No formation energy was checked against a measurement."], "members": [{"member": "Sn_P in phosphorene", "note": "HSE06's gap is 1.60 eV. The defect overlaps its images, so this value depends on the cell's size. In r²SCAN+rVV10 it moves by -0.15 eV from Γ to the zone's boundary.", "HSE06": -0.06, "screened hybrid": -0.05, "r²SCAN+rVV10": 0.02, "rev-vdW-DF2": 0.11}, {"member": "Sn_As in arsenene", "note": "HSE06's gap is 2.27 eV.", "HSE06": 0.12, "screened hybrid": 0.1, "r²SCAN+rVV10": 0.07, "rev-vdW-DF2": -0.01}], "agreement": {"margin": 0.1, "all methods": {"on_each_member's_sign": {"agree": 0, "disagree": 0, "too_close_to_tell": 2}, "on_each_pair's_order": {"agree": 0, "disagree": 1}}, "screened hybrid against HSE06": {"on_each_member's_sign": {"agree": 0, "disagree": 0, "too_close_to_tell": 2}, "on_each_pair's_order": {"agree": 1, "disagree": 0}, "mean_difference": -0.005, "mean_absolute_difference_as_percent_of_the_mean_size": null, "mean_absolute_difference_in_changes_between_members_as_percent_of_their_mean_size": 16.7}, "r²SCAN+rVV10 against HSE06": {"on_each_member's_sign": {"agree": 0, "disagree": 0, "too_close_to_tell": 2}, "on_each_pair's_order": {"agree": 0, "disagree": 0, "too_close_to_tell": 1}, "mean_difference": 0.015, "mean_absolute_difference_as_percent_of_the_mean_size": null, "mean_absolute_difference_in_changes_between_members_as_percent_of_their_mean_size": 72.2}, "rev-vdW-DF2 against HSE06": {"on_each_member's_sign": {"agree": 0, "disagree": 0, "too_close_to_tell": 2}, "on_each_pair's_order": {"agree": 0, "disagree": 1}, "mean_difference": 0.02, "mean_absolute_difference_as_percent_of_the_mean_size": null, "mean_absolute_difference_in_changes_between_members_as_percent_of_their_mean_size": 166.7}}}]}